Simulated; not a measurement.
{"formula": "La3Ir3O11", "space_group": "Pn-3", "property": "plasma frequency and Fermi velocity", "method": {"name": "r²SCAN", "program": "The DFT code and BoltzTraP2 26.3.1", "known_error": "In our tests on 28 metals, its plasma frequencies missed the measured ones by 13% in the median and were mostly too high, most of all in the magnets Fe and FeSn, at 1.7 and 2.6 times the measured."}, "notes": ["BoltzTraP2 interpolated the bands from 48 irreducible k-points. The sums over the Fermi surface are at 300 K, without spin–orbit coupling. The plasma frequency is Drude's, unscreened. All electrons are taken to have one mean free path λ, which isn't calculated. Correlations that make electrons heavier are left out.", "These are the figures of the magnetic order that is given, and can change much with that order.", "The remaining notes are on the crystal's structure and ground state.", "Without a U, r²SCAN can turn an insulating oxide or halide with moments into a metal.", "The magnetic orders were compared without spin–orbit coupling, which is strong on Ir, and can change which is lowest.", "r²SCAN can give a metal moments that are too large, or that the real one lacks, and can choose the wrong order."], "caution": "The crystal's structure or ground state is in some doubt; see the notes after the results.", "structure": {"origin_choice": 2, "cell": {"a": 9.501}, "sites": [["La", "4b", 0, 0, 0], ["La", "8e", 0.3863, 0.3863, 0.3863], ["Ir", "12g", 0.0926, 0.75, 0.25], ["O", "8e", 0.1444, 0.1444, 0.1444], ["O", "12f", 0.614, 0.25, 0.25], ["O", "24h", 0.042, 0.0852, 0.747]], "relaxed_in": "r²SCAN", "starting_structure": "a measured one from the Crystallography Open Database"}, "values": {"plasma_frequency_eV": 0.61, "rms_fermi_velocity_1e5_m_per_s": 0.91, "resistivity_times_mean_free_path_1e-16_ohm_m2": 131, "spin_polarisation_of_current_percent": 60}, "ground_state": {"method": "r²SCAN", "program": "dft", "energy_above_hull_meV_per_atom": 0, "magnetic_order": "ferrimagnetic", "kind_of_order_is_decided_in_this_method": false}, "notes_on_the_results": {"notes": ["The mean plasma frequency is 0.55 eV for the majority spin and 0.27 eV for the minority spin, which add in squares. In these sums the two spins have 0.18 and 0.04 states per eV and atom, with root-mean-square velocities of 0.89 and 0.99 × 10⁵ m/s. With one relaxation time, the current's spin polarisation is 60%, in favour of the majority spin.", "The remaining notes are on the crystal's structure and ground state.", "The magnetic order is undecided, since the lowest states are too close to rank with confidence.", "Spin–orbit coupling takes the ground state's largest spin moment from 0.44 to 0.14 μB."]}, "run_times": {"this_property": ["r²SCAN single point with band energies, 7 runs (68 atoms, 108 k-points, spin-polarised): from 2.4 min (bands at 22 k-points) to 13 min (bands at 160 k-points) on 16 vCPUs (AMD EPYC), summing to 56 min.", "BoltzTraP2, band interpolation and Boltzmann transport, 3 runs (68 atoms): from 2 s (31 bands, 11 irreducible k-points) to 4 s (33 bands, 48 irreducible k-points) on 4 vCPUs (AMD EPYC), summing to 8 s.", "Together these used 15 vCPU-hours."]}}